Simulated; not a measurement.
{"formula": "La8Ga2Ti2O19", "space_group": "Pm", "property": "refractive index and optical absorption", "method": {"name": "r²SCAN by independent particles, moved to HSE06's gap, without excitons, local fields, phonons or spin–orbit coupling", "program": "dft", "known_error": "In our tests on 54 crystals with direct gaps over 1.2 eV, it missed the refractive index measured below the gap by 3% on average, while Abbe numbers were about a quarter too high, and absorption near the edge was often only half the measured."}, "notes": ["r²SCAN misplaces the f levels of La, so the transitions from or to them are unreliable.", "The onsets share the error of HSE06's gap. In our tests on 25 oxides of early transition metals to which it gave 2 to 4 eV, HSE06 missed the measured gap, mostly an edge of absorption, by 0.4 eV on average, and was usually too wide.", "The remaining notes are on the crystal's structure and ground state.", "In a wide-gap oxide of Ti, V, Nb, Ta, Mo or W, the gap in r²SCAN is typically 0 to 15% below the measured edge of absorption, by our tests."], "structure": {"cell": {"a": 11.141, "b": 3.933, "c": 11.288, "beta": 90.16}, "sites": [["La", "1a", 0, 0, 0], ["La", "1a", 0.0433, 0, 0.6577], ["La", "1a", 0.4948, 0, 0.9243], ["La", "1a", 0.5369, 0, 0.2776], ["La", "1b", 0.2816, 0.5, 0.131], ["La", "1b", 0.321, 0.5, 0.5148], ["La", "1b", 0.7726, 0.5, 0.7821], ["La", "1b", 0.8039, 0.5, 0.4324], ["Ga", "1a", 0.0859, 0, 0.3415], ["Ga", "1b", 0.2056, 0.5, 0.845], ["Ti", "1a", 0.5993, 0, 0.5924], ["Ti", "1b", 0.7045, 0.5, 0.0865], ["O", "1a", 0.1405, 0, 0.1951], ["O", "1a", 0.1556, 0, 0.8406], ["O", "1a", 0.1865, 0, 0.4658], ["O", "1a", 0.3999, 0, 0.113], ["O", "1a", 0.4411, 0, 0.5583], ["O", "1a", 0.637, 0, 0.7518], ["O", "1a", 0.6613, 0, 0.0925], ["O", "1a", 0.6822, 0, 0.4478], ["O", "1a", 0.8955, 0, 0.8174], ["O", "1a", 0.9332, 0, 0.3822], ["O", "1b", 0.1173, 0.5, 0.9941], ["O", "1b", 0.1847, 0.5, 0.6765], ["O", "1b", 0.3598, 0.5, 0.9086], ["O", "1b", 0.3992, 0.5, 0.3207], ["O", "1b", 0.6193, 0.5, 0.9433], ["O", "1b", 0.6377, 0.5, 0.5937], ["O", "1b", 0.6674, 0.5, 0.2517], ["O", "1b", 0.8574, 0.5, 0.041], ["O", "1b", 0.9134, 0.5, 0.6138]], "relaxed_in": "r²SCAN", "starting_structure": "a calculated one from the Materials Project"}, "values": {"refractive_index_at_long_wavelengths": 1.96, "electronic_permittivity": 3.86, "refractive_index_at_589_nm": 2.01, "refractive_index_at_589_nm_by_polarisation": {"at 29° from a": 2.0, "along b": 2.01, "at 28° from c": 2.01}, "birefringence_at_long_wavelengths": 0.013, "birefringence_at_589_nm": 0.016, "abbe_number": 33, "onset_of_direct_absorption_at_1_per_μm_eV": 4.24, "onset_above_band_gap_eV": 0.29, "onset_of_direct_absorption_at_10_per_μm_eV": 5.21, "direct_absorption_at_589_nm_per_μm": 0, "efficiency_of_an_ideal_solar_cell_0.5_μm_thick_by_direct_absorption_percent": 0.0}, "ground_state": {"method": "r²SCAN", "program": "dft", "energy_above_hull_meV_per_atom": 52, "magnetic_order": "none"}, "notes_on_the_results": {"notes": ["Every transition is moved up by 1.00 eV, which makes the least direct gap 4.19 eV, as in HSE06. The band gap in HSE06 is 3.96 eV, and without phonons nothing is absorbed between the two.", "The transition across r²SCAN's least direct gap, at Γ, is weak: its Kane energy 2|p|²/m is 0.09 eV, as a mean over polarisations. The first transition at that point whose mean Kane energy is 1 eV or more lies 1.83 eV higher.", "Some polarisation reaches 1 per μm at 4.20 eV, and at 4.63 eV all of them do, a spread of 0.43 eV. The first polarisation lies at 4° from c and the last at 21° from a, 65° apart. In between, the strongest absorption falls back to 0.26 per μm, at 4.33 eV.", "Up to 11 eV, the mean ε₂, smoothed by 0.1 eV, has peaks of 4.7 at 7.6 eV and 5.1 at 9.5 eV."]}, "run_times": {"this_property": ["HSE06 single point with band energies (31 atoms, 12 k-points, bands at 5 k-points): 55 s on 16 vCPUs (AMD EPYC).", "r²SCAN single point with independent-particle optics (31 atoms, 32 k-points, 334 bands, k·p interpolation between the k-points): 4.8 min on 4 vCPUs (AMD EPYC).", "r²SCAN single point with independent-particle optics (31 atoms, 32 k-points, 1 k-point for the optics, 157 empty bands): 43 s on 16 vCPUs (AMD EPYC).", "Together these used 45 vCPU-minutes."]}}